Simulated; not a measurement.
{"formula": "KLiSr2Cl6", "space_group": "R3", "property": "Bader charges", "method": {"name": "r²SCAN+rVV10, with Bader's analysis of the density", "program": "our DFT code", "known_error": "In our tests on over 100 crystals, our DFT code's and VASP's mean charges of an element differed by 0.01 e in the median, and by about 0.3 e at most, in perchlorates, where our DFT code's match a calculation with all the electrons."}, "notes": ["A Bader charge is not an oxidation state: in a salt it's usually smaller, and in an alloy it also counts how the atoms share the space.", "Our own script averages the atoms' charges, and gives any maximum of the density on a bond between two like atoms of a non-metal or metalloid to those atoms.", "The remaining notes are on the crystal's structure and ground state.", "The gap of a halide in r²SCAN+rVV10 is typically 25 to 35% too narrow, by our tests."], "values": {"mean_charges_e": {"K": 0.85, "Li": 0.92, "Sr": 1.63, "Cl": -0.84}, "mean_basin_volumes_Å3": {"K": 20.4, "Li": 4.0, "Sr": 19.2, "Cl": 36.7}}, "structure": {"cell": {"a": 7.221, "c": 19.174}, "sites": [["K", "3a", 0, 0, 0], ["Li", "3a", 0, 0, 0.4855], ["Sr", "3a", 0, 0, 0.2864], ["Sr", "3a", 0, 0, 0.796], ["Cl", "9b", 0.0258, 0.3308, 0.555], ["Cl", "9b", 0.0185, 0.7288, 0.3955]], "relaxed_in": "r²SCAN+rVV10", "starting_structure": "a calculated one from the Alexandria database"}, "ground_state": {"method": "r²SCAN+rVV10", "program": "our DFT code", "energy_above_hull_meV_per_atom": 89, "magnetic_order": "none"}, "run_times": {"this_property": ["Our DFT code, r²SCAN+rVV10 single point with Bader charges (10 atoms, 5×5×5 k-mesh): 75 s on 4 vCPUs (Intel Xeon)."]}}